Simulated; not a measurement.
{"formula": "La4Sn2O", "space_group": "I4/mmm", "property": "surface energy and work function", "of": {"face": "(1 0 1)", "terminations": ["LaO, with La at 0.83 Å beneath it as cut", "La, with Sn at 0.87 Å beneath it as cut"]}, "method": {"name": "r²SCAN on a slab", "program": "dft", "known_error": "In our r²SCAN tests on four faces of Fe and Ni, work functions were 0.25 to 1.0 eV too low, and Fe's mean surface energy matched measurement; other magnets' are untested."}, "notes": ["The slab was started in the crystal's magnetic order, and no other was tried at the face.", "The surface stress is rough: in our test on one face of a metal, it went from 0.8 to 1.9 N/m with the mesh and the thickness.", "The slab's two sides differ, so its energy and stress are their means, and any pair of numbers is in the order of the terminations.", "The slab is bare and stoichiometric. A learned potential (PET-OMat) chose its cut and starting positions, from which r²SCAN relaxed it, with its middle held. A reconstruction may have been missed, and no other thickness was tried.", "The values leave out spin–orbit coupling.", "The remaining notes are on the crystal's structure and ground state.", "r²SCAN can give a metal moments that are too large, or that the real one lacks, and can choose the wrong order."], "caution": "Some of these results are doubtful; see the notes after them.", "structure": {"cell": {"a": 4.851, "c": 17.877}, "sites": [["La", "4c", 0, 0.5, 0], ["La", "4e", 0, 0, 0.1767], ["Sn", "4e", 0, 0, 0.3624], ["O", "2a", 0, 0, 0]], "relaxed_in": "r²SCAN", "starting_structure": "a calculated one from the Alexandria database", "slab": {"atoms": 21, "thickness_A": 14.0, "surface_cell": {"a": 4.85, "b": 9.57, "gamma": 104.7}}}, "values": {"mean_surface_energy_J_per_m2": 0.82, "work_function_eV": [2.13, 2.54], "mean_tensile_surface_stress_averaged_over_directions_N_per_m": 0.7, "outer_atoms_move_out_from_slab_middle_A": [{"La": 0.02, "O": -0.23}, {"La": -0.66}]}, "ground_state": {"method": "r²SCAN", "program": "dft", "energy_above_hull_meV_per_atom": 34, "magnetic_order": "ferromagnetic"}, "notes_on_the_results": {"notes": ["The cut breaks 13.4 La–La (3.43 to 3.98 Å), 13.4 La–Sn (3.45 to 3.50 Å) and 4.5 La–O (2.43 to 3.16 Å) bonds per nm², for the two new faces together.", "Another cut of this face, which the learned potential puts about as low or lower, wasn't calculated to the end or failed a check."]}, "run_times": {"this_property": ["The learned potential PET-OMat, first guess at the structure, which DFT may not use (7 atoms): 7 s on 4 vCPUs (AMD EPYC).", "The learned potential PET-OMat, screening and relaxations of candidate slabs, 3 runs (at most 96 atoms): from 38 s (1 face) to 5.0 min (14 faces) on 16 vCPUs (AMD EPYC), summing to 6.8 min.", "r²SCAN relaxation in a fixed cell, 5 runs (spin-polarised, cell with vacuum): from 32 s (14 atoms, 64 k-points, 6 steps) to 5.6 min (42 atoms, 16 k-points, 7 steps) on 16 vCPUs (AMD EPYC), summing to 18 min.", "r²SCAN single point, 10 runs (spin-polarised): from 31 s (14 atoms, 144 k-points, cell with vacuum) to 4.7 min (42 atoms, 36 k-points, cell with vacuum) on 16 vCPUs (AMD EPYC), summing to 22 min.", "Together these used 13 vCPU-hours.", "These runs were for 5 cuts of its faces together."]}}